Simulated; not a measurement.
{"formula": "C4H5N5O4", "space_group": "Pc", "property": "electric field gradients and quadrupole couplings", "method": {"name": "r²SCAN+rVV10", "program": "dft", "known_error": "In our tests on 74 crystals, 83 quadrupole couplings of various elements lay typically 10% from the measured ones, and within 25% four times in five, though small ones can be far off."}, "notes": ["The gradients are for atoms at rest. Vzz is the tensor's principal value of largest size. A coupling is the size of eQVzz/h, for the isotope's tabulated quadrupole moment Q (Stone, IAEA, INDC(NDS)-0833, 2021). A site's number counts its element's sites in the structure's order.", "Our tests had no ²H, and no ¹⁴N in a molecule. Where water or a CH₃, NH₃ or NH₄ group turns, a measured coupling is an average, and can be far smaller."], "caution": "Some of these results are doubtful; see the notes after them.", "structure": {"cell": {"a": 4.116, "b": 11.707, "c": 7.073, "beta": 98.53}, "sites": [["C", "2a", 0, 0.1459, 0], ["C", "2a", 0.1065, 0.261, 0.0238], ["C", "2a", 0.4615, 0.2713, 0.3412], ["C", "2a", 0.8945, 0.315, 0.8706], ["H", "2a", 0.2765, 0.224, 0.4043], ["H", "2a", 0.3554, 0.3966, 0.1278], ["H", "2a", 0.532, 0.3463, 0.4277], ["H", "2a", 0.674, 0.216, 0.3399], ["H", "2a", 0.6192, 0.0724, 0.7934], ["O", "2a", -0.0104, 0.046, 0.5217], ["O", "2a", 0.1058, 0.4926, 0.9101], ["O", "2a", 0.3979, 0.0478, 0.1866], ["O", "2a", 0.6714, 0.4668, 0.6972], ["N", "2a", 0.1333, 0.044, 0.0743], ["N", "2a", 0.3287, 0.3118, 0.1507], ["N", "2a", 0.6815, 0.243, 0.7729], ["N", "2a", 0.7444, 0.1433, 0.8519], ["N", "2a", 0.8885, 0.4317, 0.8221]], "relaxed_in": "r²SCAN+rVV10", "starting_structure": "a measured one from the Crystallography Open Database"}, "values": {"sites": {"C1": {"Vzz_1e21_V_per_m2": -2.66, "asymmetry": 0.99}, "C2": {"Vzz_1e21_V_per_m2": 1.8, "asymmetry": 0.44}, "C3": {"Vzz_1e21_V_per_m2": 3.94, "asymmetry": 0.19}, "C4": {"Vzz_1e21_V_per_m2": 1.96, "asymmetry": 0.72}, "H1": {"Vzz_1e21_V_per_m2": 2.75, "asymmetry": 0.09, "isotope": "2H", "quadrupole_coupling_size_MHz": 0.19, "highest_NQR_line_MHz": 0.147}, "H2": {"Vzz_1e21_V_per_m2": 3.29, "asymmetry": 0.17, "isotope": "2H", "quadrupole_coupling_size_MHz": 0.227, "highest_NQR_line_MHz": 0.18}, "H3": {"Vzz_1e21_V_per_m2": 2.75, "asymmetry": 0.09, "isotope": "2H", "quadrupole_coupling_size_MHz": 0.19, "highest_NQR_line_MHz": 0.147}, "H4": {"Vzz_1e21_V_per_m2": 2.8, "asymmetry": 0.08, "isotope": "2H", "quadrupole_coupling_size_MHz": 0.193, "highest_NQR_line_MHz": 0.149}, "H5": {"Vzz_1e21_V_per_m2": 2.67, "asymmetry": 0.17, "isotope": "2H", "quadrupole_coupling_size_MHz": 0.185, "highest_NQR_line_MHz": 0.146}, "O1": {"Vzz_1e21_V_per_m2": -20.8, "asymmetry": 0.92, "isotope": "17O", "quadrupole_coupling_size_MHz": 12.9, "highest_NQR_line_MHz": 3.45}, "O2": {"Vzz_1e21_V_per_m2": -21.3, "asymmetry": 0.8, "isotope": "17O", "quadrupole_coupling_size_MHz": 13.2, "highest_NQR_line_MHz": 3.61}, "O3": {"Vzz_1e21_V_per_m2": 20.7, "asymmetry": 0.89, "isotope": "17O", "quadrupole_coupling_size_MHz": 12.8, "highest_NQR_line_MHz": 3.44}, "O4": {"Vzz_1e21_V_per_m2": -21.2, "asymmetry": 0.83, "isotope": "17O", "quadrupole_coupling_size_MHz": 13.1, "highest_NQR_line_MHz": 3.57}, "N1": {"Vzz_1e21_V_per_m2": 1.82, "asymmetry": 0.28, "Vzz_axis": "at 31° to its shortest bond (to O)", "isotope": "14N", "quadrupole_coupling_size_MHz": 0.899, "highest_NQR_line_MHz": 0.737}, "N2": {"Vzz_1e21_V_per_m2": -6.55, "asymmetry": 0.58, "Vzz_axis": "at 83° to the line to its nearest atom, an H", "isotope": "14N", "quadrupole_coupling_size_MHz": 3.24, "highest_NQR_line_MHz": 2.9}, "N3": {"Vzz_1e21_V_per_m2": -10.0, "asymmetry": 0.26, "Vzz_axis": "at 66° to its shortest bond (to N)", "isotope": "14N", "quadrupole_coupling_size_MHz": 4.96, "highest_NQR_line_MHz": 4.04}, "N4": {"Vzz_1e21_V_per_m2": 5.35, "asymmetry": 0.93, "Vzz_axis": "at 81° to the line to its nearest atom, an H", "isotope": "14N", "quadrupole_coupling_size_MHz": 2.64, "highest_NQR_line_MHz": 2.6}, "N5": {"Vzz_1e21_V_per_m2": 1.5, "asymmetry": 0.99, "isotope": "14N", "quadrupole_coupling_size_MHz": 0.739, "highest_NQR_line_MHz": 0.738}}}, "ground_state": {"method": "r²SCAN+rVV10", "program": "dft", "energy_above_hull_meV_per_atom": 564, "magnetic_order": "none"}, "notes_on_the_results": {"notes": ["By Löwdin's projections, N2's p orbital along the axis of Vzz holds 1.55 electrons, and the two across it 1.24 each on average; N3's p orbital along the axis of Vzz holds 1.54 electrons, and the two across it 1.07 each on average; N4's p orbital along the axis of Vzz holds 1.08 electrons, and the two across it 1.38 each on average. These counts move charge from anions to cations, so they compare only between sites with like neighbours, and to about 0.03 electron. In our tests such counts followed large changes of a gradient, but not always those of about 10%.", "Where the asymmetry is near 1, Vzz's sign and axis say little.", "The remaining notes are on the crystal's structure and ground state.", "Its volume ends 5% smaller than in the measured structure from which it began. The calculation leaves out thermal and zero-point expansion.", "In our tests on crystals of molecules, so narrow a gap in r²SCAN+rVV10 was typically 25 to 40% narrower than HSE06's, which may itself be too narrow."]}, "run_times": {"this_property": ["r²SCAN+rVV10 single point with electric field gradients (36 atoms, 112 k-points): 19 s on 16 vCPUs (AMD EPYC).", "r²SCAN+rVV10 single point (36 atoms, 112 k-points): 23 s on 16 vCPUs (AMD EPYC).", "Together these used 11 vCPU-minutes."]}}